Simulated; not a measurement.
{"formula": "Sr0.625Ca0.375V3O7", "space_group": "Pnma", "property": "random alloy", "of": {"alloy": "Sr1-xCaxV3O7", "x": 0.375}, "method": {"name": "r²SCAN+U (U = 1 eV on V) on a special quasirandom cell of 88 atoms, at 0 K and without the entropy of mixing; the gap is HSE06's without spin–orbit coupling, from that cell's highest filled level to its lowest empty one", "program": "The DFT code, and icet 4.0 for the arrangement", "known_error": "In our tests on seven magnetic oxides of Ti or V, HSE06's gap was 0.9 to 2.2 eV wider than the measured one."}, "notes": ["The gap is that of one small arrangement, whose outermost levels may lie on a few atoms, so it can differ in a larger cell.", "In our tests two codes' mixing energies differed by up to 1.3 meV per atom, which here would be 0.06 eV in the interaction parameter.", "HSE06 can hold up the moments of an open d shell, and open a false gap in a compound that is really a metal, or make a real gap far too wide.", "r²SCAN+U can choose the wrong magnetic order for an end member, or give one to a crystal that really has none.", "The cell holds only 3 Ca atoms, so it is a rough stand-in for a random alloy.", "In so small a cell the nearest of the shared sites are filled in an ordered way, and not at random.", "The distances are means over each shared site's 7 nearest atoms.", "The formation energy is relative to fcc Ca, fcc Sr (ferromagnetic in r²SCAN, unlike the real metal; the moments lower that metal by about 8 meV per Sr atom), V's fitted energy and O₂'s fitted energy."], "caution": "Some of these results are doubtful; see the notes after them.", "values": {"band_gap_eV": 3.79, "mixing_energy_meV_per_atom": 2.6, "interaction_parameter_eV_per_shared_site": 0.12, "formation_energy_eV_per_atom": -2.714, "net_spin_moment_μB_per_atom": 0.0, "mean_sizes_of_spin_moments_in_atomic_spheres_μB": {"V": 0.7}, "density_g_per_cm3": 3.77, "volume_Å3_per_atom": 13.41, "volume_above_vegards_law_percent": -0.5, "mean_nearest_neighbour_distances_Å": {"Sr–O": 2.55, "Ca–O": 2.45}}, "structure": {"cell": {"a": 10.712, "b": 10.436, "c": 5.277}, "sites": [[{"Sr": 0.625, "Ca": 0.375}, "4c", 0.0763, 0.25, 0.2158], ["V", "4c", 0.2926, 0.25, 0.7217], ["V", "8d", 0.1881, 0.5187, 0.7278], ["O", "4c", 0.444, 0.25, 0.7107], ["O", "8d", 0.0422, 0.5566, 0.74], ["O", "8d", 0.2254, 0.1201, 0.4881], ["O", "8d", 0.23, 0.1203, 0.9621]], "relaxed_in": "r²SCAN+U", "starting_structure": "one between the relaxed SrV3O7 and CaV3O7, both begun in the structure of SrV3O7, which is a calculated one from the Materials Project"}, "ground_state": {"method": "r²SCAN+U", "program": "dft", "energy_above_hull_meV_per_atom": 9}, "notes_on_the_results": {"notes": ["Among measured and predicted phases the hull is of Sr2V3O9 (Cc), CaV2O5 (Pmmn), V5O9 (P-1) and V3O5 (P-1), and lies 6 meV per atom below the end members in this structure, from which the mixing energy is taken.", "The cell's spins were started in the antiferromagnetic order that was found for SrV3O7, with its ions' orbitals filled as in the end members. No other start was tried, so a lower state may exist, and a real alloy's spins may be disordered. The mixing energy is taken from each end member's own lowest state, which for CaV3O7 is antiferromagnetic.", "A U can give moments to a compound with one d electron that really has none, as it does the metal SrVO₃, and VO₂, whose ions really pair. An end member here has similarly small moments, so the alloy's values may share that doubt.", "The structure is the supercell's average, in SrV3O7's symmetry, and the atoms lie up to 0.15 Å from its sites. A learned potential took the relaxation's first steps, and DFT finished it."]}, "run_times": {"this_property": ["The learned potential PET-OMat, first guess at the structure, which DFT may not use, 2 runs (44 atoms): 16 to 18 s each on 4 vCPUs (AMD EPYC).", "r²SCAN+U single point, 59 runs (spin-polarised): from 9 s (44 atoms, 16 k-points, light settings) to 55 s (44 atoms, 72 k-points) on 16 vCPUs (AMD EPYC), summing to 18 min.", "r²SCAN+U single point, 3 runs (44 atoms, light settings): from 14 s (16 k-points) to 18 s (8 k-points, spin-polarised) on 4 vCPUs (AMD EPYC), summing to 47 s.", "r²SCAN+U search for the lowest filling of the orbitals, 6 runs (44 atoms, 4 k-points, spin-polarised, light settings): 18 s to 3.2 min each on 4 vCPUs, summing to 9.5 min.", "r²SCAN+U relaxation, 5 runs (44 atoms, spin-polarised): from 21 s (12 k-points, 6 steps) to 46 s (16 k-points, 7 steps) on 16 vCPUs (AMD EPYC), summing to 2.7 min.", "r²SCAN+U single point with band energies, 2 runs (44 atoms, 72 k-points, spin-polarised): 57 s (bands at 31 k-points) and 86 s (bands at 70 k-points) on 16 vCPUs (AMD EPYC).", "r²SCAN+U single point, 64 runs (spin-polarised): from 14 s (44 atoms, 24 k-points, light settings) to 7.0 min (88 atoms, 36 k-points) on 16 vCPUs, summing to 43 min.", "r²SCAN+U single point, 3 runs (44 atoms, light settings): from 65 s (24 k-points) to 77 s (8 k-points, spin-polarised) on 4 vCPUs (Intel Xeon), summing to 3.5 min.", "r²SCAN+U relaxation, 6 runs (spin-polarised): from 28 s (44 atoms, 12 k-points, 5 steps) to 5.1 min (88 atoms, 12 k-points, 6 steps) on 16 vCPUs (Intel Xeon), summing to 9.1 min.", "r²SCAN+U single point with band energies, 4 runs (spin-polarised): from 69 s (44 atoms, 72 k-points, bands at 21 k-points) to 15 min (88 atoms, 36 k-points, bands at 48 k-points) on 16 vCPUs (Intel Xeon), summing to 32 min.", "The learned potential PET-OMat, relaxations of the shaken end members, with the choice of their supercell (88 atoms): 3.2 min on 4 vCPUs (AMD EPYC).", "icet and the learned potential PET-OMat, search for a special quasirandom structure, and its relaxation to start DFT from (88 atoms): 3.5 min on 4 vCPUs (AMD EPYC).", "HSE06 single point with band energies (88 atoms, 8 k-points, bands at 1 k-point, spin-polarised): 7.1 min on 32 vCPUs (Intel Xeon).", "Together these used 34 vCPU-hours.", "Its runs, timed or not, include those on its pure end members."]}}